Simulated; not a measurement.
{"formula": "Sc3Zn3C", "space_group": "Fd-3m", "property": "plasma frequency and Fermi velocity", "method": {"name": "r²SCAN", "program": "The DFT code and BoltzTraP2 26.3.1", "known_error": "In our tests on 28 metals, its plasma frequencies missed the measured ones by 13% in the median and were mostly too high, most of all in the magnets Fe and FeSn, at 1.7 and 2.6 times the measured."}, "notes": ["BoltzTraP2 interpolated the bands from 56 irreducible k-points. The sums over the Fermi surface are at 300 K, without spin–orbit coupling. The plasma frequency is Drude's, unscreened. All electrons are taken to have one mean free path λ, which isn't calculated. Correlations that make electrons heavier are left out."], "structure": {"origin_choice": 2, "cell": {"a": 12.126}, "sites": [["Sc", "48f", 0.4302, 0.125, 0.125], ["Zn", "16c", 0, 0, 0], ["Zn", "32e", 0.2036, 0.2036, 0.2036], ["C", "16d", 0.5, 0.5, 0.5]], "relaxed_in": "r²SCAN", "starting_structure": "a calculated one from the Alexandria database"}, "values": {"plasma_frequency_eV": 1.73, "rms_fermi_velocity_1e5_m_per_s": 2.05, "resistivity_times_mean_free_path_1e-16_ohm_m2": 35.0}, "ground_state": {"method": "r²SCAN", "program": "dft", "energy_above_hull_meV_per_atom": 0, "magnetic_order": "none"}, "notes_on_the_results": {"notes": ["On their own k-mesh, these sums have 0.44 states per eV and atom at the Fermi level."]}, "run_times": {"this_property": ["r²SCAN single point with band energies, 5 runs (28 atoms, 5×5×5 k-mesh): from 10 s (bands at 29 k-points) to 1.8 min (bands at 320 k-points) on 16 vCPUs, summing to 3.6 min.", "BoltzTraP2, band interpolation and Boltzmann transport, 3 runs (28 atoms, 11 bands): from 3 s (16 irreducible k-points) to 3 s (56 irreducible k-points) on 4 vCPUs (Intel Xeon), summing to 9 s.", "Together these used 59 vCPU-minutes."]}}